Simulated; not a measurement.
{"formula": "Tl2SnS3", "space_group": "C2/m", "property": "relaxed structure and ground state", "method": {"name": "LAK", "program": "VASP 6.6.1", "in_general": "The crystal is relaxed with density functional theory in VASP, a plane-wave PAW code, using LAK, a meta-GGA functional, with spin. DFT starts from a learned potential's guess (PET-MAD or PET-OMat) where that lies near the starting structure, and from the starting structure too where the guess goes far. A few collinear magnetic orders are tried wherever a moment survives, and the relaxation keeps the starting symmetry unless such an order lowers it. All this is at 0 K, for perfectly ordered crystals, without zero-point energy, spin–orbit coupling, a Hubbard U or long-range dispersion forces. VASP gives the energies, forces and stresses, and our own optimiser moves the atoms and the cell, with the stress corrected for the finite cutoff.", "caveats": ["Spin–orbit coupling, which is left out, may narrow this gap. In our tests on 202 insulators with thallium, pooled over methods from PBE and r²SCAN to hybrids and G₀W₀, it took 0.15 eV off the gap in the median, and up to 1.0."]}, "caution": "Some of these results are doubtful; see the notes after them.", "values": {"volume_Å3_per_atom": 29.97, "density_g_per_cm3": 5.76, "formation_energy_eV_per_atom": -0.582, "band_gap_eV": 1.6, "least_direct_gap_eV": 1.6, "magnetic_order": "none"}, "structure": {"cell": {"a": 23.863, "b": 3.947, "c": 7.648, "beta": 93.03}, "sites": [["Tl", "4i", 0.0086, 0, 0.2522], ["Tl", "4i", 0.1612, 0, 0.7792], ["Sn", "4i", 0.3502, 0, 0.7254], ["S", "4i", 0.2135, 0, 0.2791], ["S", "4i", 0.4088, 0, 0.4837], ["S", "4i", 0.411, 0, 0.9825]], "relaxed_in": "LAK", "starting_structure": "a measured one from the Crystallography Open Database", "before_relaxation": {"space_group": "C2/m", "cell": {"a": 23.052, "b": 3.837, "c": 7.386, "beta": 94.04}, "sites": [["Tl", "4i", 0.0059, 0, 0.2525], ["Tl", "4i", 0.1636, 0, 0.7875], ["Sn", "4i", 0.3509, 0, 0.7188], ["S", "4i", 0.2141, 0, 0.288], ["S", "4i", 0.4106, 0, 0.472], ["S", "4i", 0.413, 0, 0.9884]]}}, "measured": ["Measured at an unlisted temperature: a = 23.052 Å, b = 3.837 Å, c = 7.386 Å and β = 94.04° (Monatshefte für Chemie 115, 1133, 1984; COD 1540278). The relaxed volume is 10.4% larger. In the measured cell, the relaxed fractional coordinates put every atom within 0.10 Å of its measured place."], "notes_on_the_results": {"notes": ["Relaxed Tl₂SnS₃: space group C2/m, 12 atoms in the primitive cell, 29.97 Å³ per atom, 5.76 g/cm³", "Neighbours: Tl1 has 8 S at 3.34 to 3.63 Å [TlS₈ cube]. Tl2 has 6 S (2 at 3.22, 2 at 3.24 and 2 at 3.63 Å) [1 more S at 3.96 Å]. Sn has 4 S (2 at 2.38 and 2 at 2.49 Å) [SnS₄ tetrahedron, angles 105 to 112°]. S1 has 2 Sn at 2.49 Å (105° apart) and 2 Tl at 3.63 Å. S2 has 1 Sn at 2.38 Å and 6 Tl (2 at 3.22, 2 at 3.38 and 2 at 3.63 Å). S3 has 1 Sn at 2.38 Å and 6 Tl (2 at 3.24, 2 at 3.34 and 2 at 3.61 Å). The shortest Tl–Tl distance is 3.83 Å, Tl–Sn 3.90 Å and Sn–Sn 3.95 Å.", "Formation energy: −0.582 eV per atom, from hcp Tl (space group P6_3/mmc), grey Sn (space group Fd-3m) and orthorhombic S₈ (space group Fddd).", "Magnetism: no moments survive from a start with parallel spins.", "Band gap (LAK): 1.60 eV, direct, at Γ. Spin–orbit coupling, which is left out, may narrow this gap. In our tests on 202 insulators with thallium, pooled over methods from PBE and r²SCAN to hybrids and G₀W₀, it took 0.15 eV off the gap in the median, and up to 1.0.", "With the PAW file Sn_sv_GW, LAK's forces can be rough on this run's grid, so the atoms' positions and the cell may be slightly off, and with them the gap and its edges' k-points."], "on_the_method": {"caveats": ["With the PAW file Sn_sv_GW, LAK's forces can be rough on this run's grid, so the atoms' positions and the cell may be slightly off, and with them the gap and its edges' k-points."]}}, "run_times": {"this_calculation": ["VASP, LAK single point (12 atoms, 25 k-points, spin-polarised, light settings): 6.0 min on 4 vCPUs (AMD EPYC).", "The learned potential PET-OMat, finite-difference Hessian to precondition DFT's relaxation, 2 runs (12 atoms): 11 s each on 4 vCPUs.", "VASP, LAK relaxation, 2 runs (12 atoms): 22 min (25 k-points, 20 steps) and 25 min (60 k-points, 13 steps) on 16 vCPUs (AMD EPYC).", "VASP, LAK single point with band energies (12 atoms, 36 k-points, bands at 88 k-points): 10 min on 16 vCPUs (AMD EPYC).", "Together these used 16 vCPU-hours."]}}